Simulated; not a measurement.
{"formula": "Sr3(PO4)2", "space_group": "R-3m", "property": "relaxed structure and ground state", "method": {"name": "rVV10", "program": "VASP 6.6.1", "in_general": "The crystal is relaxed with density functional theory in VASP, a plane-wave PAW code, using rVV10, a nonlocal van der Waals functional, with spin. DFT starts from a learned potential's guess (PET-MAD or PET-OMat) where that lies near the starting structure, and from the starting structure too where the guess goes far. A few collinear magnetic orders are tried wherever a moment survives, and the relaxation keeps the starting symmetry unless such an order lowers it. All this is at 0 K, for perfectly ordered crystals, without zero-point energy, spin–orbit coupling or a Hubbard U. VASP gives the energies, forces and stresses, and our own optimiser moves the atoms and the cell, with the stress corrected for the finite cutoff."}, "structure": {"cell": {"a": 5.434, "c": 19.941}, "sites": [["Sr", "3a", 0, 0, 0], ["Sr", "6c", 0, 0, 0.2065], ["P", "6c", 0, 0, 0.4067], ["O", "6c", 0, 0, 0.329], ["O", "18h", 0.1568, 0.8432, 0.5667]], "relaxed_in": "rVV10", "starting_structure": "a measured one from the Crystallography Open Database", "before_relaxation": {"space_group": "R-3m", "cell": {"a": 5.388, "c": 19.786}, "sites": [["Sr", "3a", 0, 0, 0], ["Sr", "6c", 0, 0, 0.2067], ["P", "6c", 0, 0, 0.4065], ["O", "6c", 0, 0, 0.3284], ["O", "18h", 0.1562, 0.8438, 0.5669]]}}, "values": {"volume_Å3_per_atom": 13.08, "density_g_per_cm3": 4.42, "formation_energy_eV_per_atom": -3.044, "band_gap_eV": 5.32, "least_direct_gap_eV": 5.49, "magnetic_order": "none"}, "measured": ["Measured at 300 K: a = 5.388 Å and c = 19.786 Å (Ji et al., The Journal of Physical Chemistry C, 2015; COD 1529463). The relaxed volume is 2.5% larger. In the measured cell, the relaxed fractional coordinates put every atom within 0.02 Å of its measured place."], "notes_on_the_results": {"notes": ["Relaxed Sr₃(PO₄)₂: space group R-3m, 13 atoms in the primitive cell, 13.08 Å³ per atom, 4.42 g/cm³", "Neighbours: Sr1 has 12 O (6 at 2.59 and 6 at 3.14 Å). Sr2 has 10 O (1 at 2.44, 3 at 2.70 and 6 at 2.77 Å). P has 4 O (1 at 1.55 and 3 at 1.57 Å). O1 has 1 P at 1.55 Å and 4 Sr (1 at 2.44 and 3 at 3.14 Å). O2 has 1 P at 1.57 Å and 4 Sr (1 at 2.59, 1 at 2.70 and 2 at 2.77 Å). The shortest Sr–P distance is 3.31 Å and Sr–Sr 3.52 Å.", "Formation energy: −3.044 eV per atom, from fcc Sr (space group Fm-3m), black P (space group Cmce; measured enthalpies usually start from red P or else from white P, which lies higher) and O₂ molecules.", "Magnetism: no moments survive from a start with parallel spins.", "Band gap (rVV10): 5.32 eV, indirect, from the zone-boundary point k = (0, 0, 1.5) to Γ. The least direct gap is 5.49 eV, at Γ. Here k is in the reciprocal axes of the conventional cell."]}, "run_times": {"this_calculation": ["VASP, rVV10 single point, 2 runs (13 atoms): 38 s (36 k-points, spin-polarised, light settings) and 77 s (196 k-points) on 16 vCPUs.", "The learned potential PET-OMat, finite-difference Hessian to precondition DFT's relaxation (13 atoms): 14 s on 4 vCPUs (AMD EPYC).", "VASP, rVV10 relaxation (13 atoms, 36 k-points, 4 steps): 1.8 min on 16 vCPUs (AMD EPYC).", "VASP, rVV10 single point with band energies (13 atoms, 108 k-points, bands at 67 k-points): 91 s on 16 vCPUs (AMD EPYC).", "Together these used 85 vCPU-minutes."]}}